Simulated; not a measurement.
{"formula": "Sc5Ni2Ge", "space_group": "I4/mcm", "property": "orbital make-up of the electronic states", "method": {"name": "r²SCAN, with Löwdin's projections of the states", "program": "our DFT code", "known_error": "In our tests on 61 crystals, our DFT code and VASP agreed within 0.05 eV on a centre and 1 point on a share nine times in ten, but another choice of orbitals often changes a share by 10 to 60% of itself, and typically moves a centre by 0.1 eV, or by 0.3 for an early metal's d and 0.7 for a metal's p."}, "notes": ["Our DFT code projects the states on free atoms' orbitals, made orthogonal by Löwdin's method, and our own script averages over energy, so counts and shares are approximate.", "A shell's centre is the mean energy of the middle 80% of its filled states, over all its element's atoms, and its marks are the means around their 10% and 90% points. Its count includes its share of the bonds, so a formally empty shell has one too.", "Energies are from the Fermi level, and states are counted down to −12 eV, or −17 for Sc 3d, Ge 4s and Ge 4p. A shell may have gaps between its marks, so its centre is a mean and needn't be a level. Weight in a distant band can pull a mark far out, and the centre too.", "Densities of states are of both spins, and are converged to about 5%, except beside narrow peaks and in dips. Those at the Fermi level are averaged over about 0.1 eV, so beside a steep edge they take in its tail.", "The rest of the states lies in shells that aren't named, such as most elements' outer s, or in no orbital, as between the atoms. Most metals' empty p shells aren't projected on, so their neighbours' counts and shares take in part of that weight.", "The d shell of Sc is wide enough to take in part of the neighbours' states, so its weight in the filled states and at the Fermi level can be too high."], "values": {"filled_shells": {"Sc 3d": {"electrons_per_atom": 1.9, "centre_eV": -1.62, "lower_mark_eV": -3.6, "upper_mark_eV": -0.2}, "Ni 3d": {"electrons_per_atom": 8.9, "centre_eV": -2.18, "lower_mark_eV": -2.9, "upper_mark_eV": -1.4}, "Ge 4s": {"electrons_per_atom": 1.5, "centre_eV": -8.71, "lower_mark_eV": -9.0, "upper_mark_eV": -6.1}, "Ge 4p": {"electrons_per_atom": 3.5, "centre_eV": -2.48, "lower_mark_eV": -3.9, "upper_mark_eV": -0.9}}, "states_at_the_fermi_level_per_eV_per_atom": 0.96, "mean_states_per_eV_per_atom_in_ranges_from_the_fermi_level": {"−1.5 to 0 eV": 0.66, "−0.3 to 0 eV": 1.0, "0 to 0.3 eV": 0.93, "0 to 1.5 eV": 1.18}, "shares_at_the_fermi_level_percent": {"Sc 3d": 71, "Ni 3d": 8, "Ge 4p": 3, "the rest": 18}, "states_at_the_fermi_level_per_eV_per_atom_of_its_element": {"Sc 3d": 1.09, "Ni 3d": 0.32, "Ge 4s": 0.01, "Ge 4p": 0.22}}, "structure": {"cell": {"a": 7.024, "c": 12.133}, "sites": [["Sc", "4c", 0, 0, 0], ["Sc", "16l", 0.16, 0.66, 0.1427], ["Ni", "8h", 0.3716, 0.8716, 0], ["Ge", "4a", 0, 0, 0.25]], "relaxed_in": "r²SCAN", "starting_structure": "a calculated one from the Alexandria database"}, "ground_state": {"method": "r²SCAN", "program": "our DFT code", "energy_above_hull_meV_per_atom": 34, "magnetic_order": "none"}, "notes_on_the_results": {"notes": ["Within 1.5 eV of the Fermi level the density of states, per eV and atom and averaged over about 0.1 eV, is highest (1.53) at +1.25 eV. Within 1.5 eV of the Fermi level it is lowest (0.24) at −1.25 eV."]}, "run_times": {"this_property": ["Our DFT code, r²SCAN single point with density of states (16 atoms, 6×6×6 k-mesh, 11×11×11 k-mesh for the density of states): 31 s on 16 vCPUs (AMD EPYC)."]}}